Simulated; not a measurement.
{"formula": "HfFeRuSi", "space_group": "F-43m", "property": "band gap", "method": {"name": "HSE06, without phonons or spin–orbit coupling, but for the values that name the coupling", "program": "dft", "known_error": "In our tests on eight compounds of Cr, Fe, Co or Ni without moments, HSE06's gap was always wider than the measured one, by 0.5 to 2.3 eV, about as much as it lay above plain r²SCAN's."}, "notes": ["In our tests on eight semiconductors of Ru or Ir, HSE06's gaps were 0.3 eV wider than measured on average, and r²SCAN's were the nearer in six.", "The change that spin–orbit coupling makes to the gap is from HSE06 made self-consistent with it.", "The remaining notes are on the crystal's structure and ground state.", "r²SCAN puts the magnetic metals Cr, Fe and Co too low in energy beside many of their compounds, so one that has been made can seem unstable, most of all where that element is among its competing phases."], "values": {"band_gap_eV": 1.55, "gap_type": "indirect", "valence_top_at": "Γ", "conduction_bottom_at": "X", "least_direct_gap_eV": 1.59, "least_direct_gap_at": "Γ", "band_gap_with_spin_orbit_eV": 1.53, "least_direct_gap_with_spin_orbit_eV": 1.56}, "structure": {"cell": {"a": 6.019}, "sites": [["Hf", "4a", 0, 0, 0], ["Fe", "4c", 0.25, 0.25, 0.25], ["Ru", "4d", 0.75, 0.75, 0.75], ["Si", "4b", 0.5, 0.5, 0.5]], "relaxed_in": "r²SCAN", "starting_structure": "a calculated one from the Open Quantum Materials Database"}, "ground_state": {"method": "r²SCAN", "program": "dft", "energy_above_hull_meV_per_atom": 198, "band_gap_eV": 0.57, "band_gap_with_spin_orbit_eV": 0.56, "magnetic_order": "none"}, "run_times": {"this_property": ["HSE06 single point with band energies (4 atoms, 7×7×7 k-mesh, bands at 3 k-points): 14 s on 16 vCPUs (AMD EPYC).", "HSE06 single point (4 atoms, 4×4×4 k-mesh): 6 s on 16 vCPUs (AMD EPYC).", "HSE06+SOC single point (4 atoms, 4×4×4 k-mesh): 21 s on 16 vCPUs (AMD EPYC).", "Together these used 11 vCPU-minutes."]}}